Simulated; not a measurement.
{"formula": "In2GeS4", "space_group": "Pnma", "property": "point defect", "of": {"defect": "Ga on Ge's site"}, "method": {"name": "HSE06 supercell at one k-point, with the atoms held where r²SCAN left them after a search in PBEsol, and corrected for its size", "program": "VASP 6.6.1, with our DFT code for the band gap and the permittivities, and pydefect 0.10.1 for the correction"}, "notes": ["Charges from +1 to −1 were calculated, in a supercell of 84 atoms whose images lie 11.7 Å apart. There, at one mean-value k-point, away from Γ, VASP relaxed nine defect structures with PBEsol, and then, with r²SCAN, the best at each charge that the defect held. A relaxation stops, often at its first step in the second functional, once it is predicted to gain under 4 meV more in the first or 8 meV in the second, and that gain is counted. One that runs out of steps may have up to 50 meV left. The size correction (after Kumagai and Oba) uses a static permittivity of 13 to 21 by axis.", "Only the nearest neighbours are listed, so longer bonds may be left out."], "caution": "Some of these results are doubtful; see the notes after them.", "structure": {"cell": {"a": 12.707, "b": 3.891, "c": 12.839}, "sites": [["In", "4c", 0.0711, 0.25, 0.0955], ["In", "4c", 0.1247, 0.25, 0.6371], ["Ge", "4c", 0.3189, 0.25, 0.8662], ["S", "4c", 0.0889, 0.25, 0.4478], ["S", "4c", 0.265, 0.25, 0.1877], ["S", "4c", 0.3803, 0.25, 0.4741], ["S", "4c", 0.4673, 0.25, 0.7421]], "relaxed_in": "r²SCAN", "starting_structure": "a guess, made by putting other elements into another crystal's structure, and relaxing or resizing it with learned potentials"}, "values": {"host_band_gap_eV": 1.29, "stable_charges": [1, 0, -1], "transition_levels": [{"charges": "+1/0", "above_valence_band_eV": 0.79, "below_conduction_band_eV": 0.5}, {"charges": "0/-1", "above_valence_band_eV": 0.83, "below_conduction_band_eV": 0.47}]}, "ground_state": {"method": "r²SCAN", "program": "our DFT code", "energy_above_hull_meV_per_atom": 43, "magnetic_order": "none"}, "notes_on_the_results": {"notes": ["VASP then ran HSE06 on four of the defect's structures and on the perfect cell, with the atoms held. Those are the states that were stable in r²SCAN or might become so, and the hybrid hasn't tested any other charge. The valence-band top is the perfect cell's highest level, moved by r²SCAN's step from its k-point to the true top, and the gap of 1.3 eV is HSE06's by our DFT code.", "As the Fermi level rises through the gap, the defect's charge goes from +1 to 0, then −1. (+1/0) lies 0.79 eV above the valence-band top and 0.50 eV below the conduction-band bottom. (0/−1) lies 0.83 eV above the valence-band top and 0.47 eV below the conduction-band bottom.", "Counting from the valence-band top, the study from r²SCAN's energies, in the same gap, has (+1/0) at 0.67 eV; (0/−1) at 0.87 eV. That study's energy at a charge of 0 isn't plain r²SCAN's, whose self-interaction tends to spread a carrier. The trapped electron's energy is taken from its orbital, as calculated in the same structure without that carrier. Not all of that study's levels are settled.", "At a charge of −1, it has 7 S at 2.72 to 3.27 Å, where Ge had 5 S at 2.47 to 3.19 Å, and lies 0.3 Å off the site. At a charge of 0, with one unpaired electron and 50% of the atoms' spin on one Ga, it has 3 S at 2.43 Å, where Ge had 3 S at 2.47 to 2.50 Å. At a charge of +1, it has 3 S at 2.23 Å, where Ge had 3 S at 2.47 to 2.50 Å, and lies 0.8 Å off the site.", "With self-interaction taken out, the study in r²SCAN traps an electron 0.63 eV from the conduction-band bottom, at a charge of 0. Methods can differ by half an eV or more on such a carrier, even on one structure.", "The charge 0 is stable by only 0.02 eV, which is within this method's error, so it may not be stable at all.", "The remaining notes are on the crystal's structure and ground state.", "At its size, the gap in r²SCAN is typically 20 to 40% too narrow, by our tests, and can be under half the real one."], "on_the_method": {"known_error": "Twenty donors' levels were 0.13 eV from measured ones on average, but the eight deeper than 0.1 eV were 0.3 off and the worst 1.2."}}, "run_times": {"this_property": ["Our DFT code, r²SCAN single point (28 atoms, 20 k-points): 21 s on 4 vCPUs (AMD EPYC).", "Our DFT code, HSE06 single point (28 atoms, 24 k-points): 3.4 min on 32 vCPUs (AMD EPYC).", "Our DFT code, r²SCAN single point with band energies (28 atoms, 32 k-points, bands at 4 k-points): 24 s on 4 vCPUs (AMD EPYC).", "Our DFT code, r²SCAN DFPT Γ-point phonons, permittivity and Born charges with their ground state (28 atoms, 40 k-points, 176-point k-mesh for the density and further k-points of its own for the field's response): 5.3 min on 16 vCPUs (AMD EPYC).", "pydefect, finite-size charge corrections, 13 runs: 2 to 4 s each on 4 vCPUs (Intel Xeon), summing to 35 s.", "Its runs, timed or not, include those on the perfect crystal, and the semilocal search for the defect's structures."]}}